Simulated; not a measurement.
{"formula": "Rb2AgInCl6", "space_group": "Fm-3m", "property": "band gap", "method": {"name": "HSE06, without phonons or spin–orbit coupling, but for the values that name the coupling", "program": "dft", "known_error": "In our tests on 80 compounds of Cu or Ag, HSE06 missed the measured gap by 0.35 eV on average, and was usually too narrow."}, "structure": {"cell": {"a": 10.332}, "sites": [["Rb", "8c", 0.25, 0.25, 0.25], ["Ag", "4a", 0, 0, 0], ["In", "4b", 0.5, 0.5, 0.5], ["Cl", "24e", 0.2567, 0, 0]], "relaxed_in": "r²SCAN+rVV10", "starting_structure": "a calculated one from the Materials Project"}, "values": {"band_gap_eV": 2.33, "gap_type": "direct", "valence_top_at": "Γ", "conduction_bottom_at": "Γ", "least_direct_gap_eV": 2.33, "band_gap_with_spin_orbit_eV": 2.31}, "ground_state": {"method": "r²SCAN+rVV10", "program": "dft", "energy_above_hull_meV_per_atom": 1, "band_gap_eV": 1.51, "magnetic_order": "none"}, "notes_on_the_results": {"notes": ["The gap with spin–orbit coupling is HSE06's, less the 0.02 eV that the coupling takes from the gap in r²SCAN on this structure."]}, "run_times": {"this_property": ["HSE06 single point (10 atoms, 4×4×4 k-mesh): 13 s on 16 vCPUs (AMD EPYC).", "r²SCAN single point, 2 runs (10 atoms): 7 s (4×4×4 k-mesh) and 11 s (5×5×5 k-mesh) on 4 vCPUs.", "r²SCAN single point with band energies, 2 runs (10 atoms, 4×4×4 k-mesh): 7 s (bands at 2 k-points) and 11 s (bands at 20 k-points) on 4 vCPUs (Intel Xeon).", "r²SCAN+SOC single point with band energies (10 atoms, 4×4×4 k-mesh, with a search for the band edges over many further k-points): 7 s on 16 vCPUs (AMD EPYC).", "Together these used 7.7 vCPU-minutes.", "Of these, the runs added for a study of the band edges with spin–orbit coupling (methods run: r²SCAN, r²SCAN+SOC) used 4.3 vCPU-minutes.", "A calculation may also rest on runs that weren't added for it."]}}